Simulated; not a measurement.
{"formula": "Ca3PI3", "space_group": "P2_1/m", "property": "orbital make-up of the electronic states", "method": {"name": "r²SCAN+rVV10, with Löwdin's projections of the states", "program": "our DFT code", "known_error": "In our tests on 61 crystals, our DFT code and VASP agreed within 0.05 eV on a centre and 1 point on a share nine times in ten, but another choice of orbitals often changes a share by 10 to 60% of itself, and typically moves a centre by 0.1 eV, or by 0.3 for an early metal's d and 0.7 for a metal's p."}, "notes": ["Our DFT code projects the states on free atoms' orbitals, made orthogonal by Löwdin's method, and our own script averages over energy, so counts and shares are approximate.", "A shell's centre is the mean energy of the middle 80% of its filled states, over all its element's atoms, and its marks are the means around their 10% and 90% points. Its count includes its share of the bonds, so a formally empty shell has one too.", "Energies are from the valence-band top, and states are counted down to −17 eV. A shell may have gaps between its marks, so its centre is a mean and needn't be a level. Weight in a distant band can pull a mark far out, and the centre too.", "The shares of the highest filled and the lowest empty state are means over any states that are degenerate with them. Those within 0.3 eV can differ, since a flatter band nearby can outweigh that state.", "The rest of the states lies in shells that aren't named, such as most elements' outer s, or in no orbital, as between the atoms. Most metals' empty p shells aren't projected on, so their neighbours' counts and shares take in part of that weight.", "The empty d shell of Ca is projected on for the shares, and not for the counts.", "The d shell of Ca is wide enough to take in part of the neighbours' states, so its weight in the filled states can be too high.", "These states are calculated without spin–orbit coupling, which would split I 5p.", "The remaining notes are on the crystal's structure and ground state.", "The gap in r²SCAN+rVV10 is typically 20 to 30% too narrow, by our tests."], "structure": {"cell": {"a": 8.801, "b": 4.329, "c": 12.248, "beta": 91.3}, "sites": [["Ca", "2e", 0.0908, 0.25, 0.3909], ["Ca", "2e", 0.1299, 0.25, 0.8556], ["Ca", "2e", 0.6645, 0.25, 0.3717], ["P", "2e", 0.125, 0.25, 0.625], ["I", "2e", 0.1291, 0.25, 0.124], ["I", "2e", 0.6216, 0.25, 0.6298], ["I", "2e", 0.6195, 0.25, 0.119]], "relaxed_in": "r²SCAN+rVV10", "starting_structure": "a calculated one from the Alexandria database"}, "values": {"filled_shells": {"P 3p": {"electrons_per_atom": 5.0, "centre_eV": -0.6, "lower_mark_eV": -1.5, "upper_mark_eV": -0.2}, "I 5p": {"electrons_per_atom": 5.7, "centre_eV": -2.7, "lower_mark_eV": -3.7, "upper_mark_eV": -1.8}}, "shares_within_0.3_eV_of_the_valence_band_top_percent": {"P 3p": 70, "Ca 3d": 23, "I 5p": 5, "the rest": 2}, "shares_within_0.3_eV_of_the_conduction_band_bottom_percent": {"Ca 3d": 89, "I 5p": 2, "the rest": 9}, "shares_of_the_highest_filled_state_percent": {"P 3p": 70, "Ca 3d": 23, "I 5p": 6, "the rest": 1}, "shares_of_the_lowest_empty_state_percent": {"Ca 3d": 90, "I 5p": 1, "the rest": 10}}, "ground_state": {"method": "r²SCAN+rVV10", "program": "our DFT code", "energy_above_hull_meV_per_atom": 10, "magnetic_order": "none"}, "notes_on_the_results": {"notes": ["The remaining notes are on the crystal's structure and ground state.", "The crystal lies 10 meV per atom above another structure of this formula, a measured one (COD 1521110) in space group I4_132."]}, "run_times": {"this_property": ["Our DFT code, r²SCAN+rVV10 single point with density of states, 2 runs (14 atoms, 54 k-points, 455-point k-mesh for the density of states): 57 to 58 s each on 16 vCPUs (Intel Xeon).", "Of these, the runs added for the analysis of the shells (methods run: r²SCAN+rVV10) used 15 vCPU-minutes.", "Of these, the runs added for the analysis of the band edges (methods run: r²SCAN+rVV10) used 15 vCPU-minutes.", "A calculation may also rest on runs that weren't added for it."]}}